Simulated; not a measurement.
{"formula": "Hf4VZn3", "space_group": "P4/mmm", "property": "Bader charges", "method": {"name": "r²SCAN, with Bader's analysis of the density", "program": "our DFT code", "known_error": "In our tests on over 100 crystals, our DFT code's and VASP's mean charges of an element differed by 0.01 e in the median, and by about 0.3 e at most, in perchlorates, where our DFT code's match a calculation with all the electrons."}, "notes": ["Sites are numbered by element in the order of the structure's list, and are given only where an element's atoms differ by 0.05 e or more.", "A Bader charge is not an oxidation state: in a salt it's usually smaller, and in an alloy it also counts how the atoms share the space.", "Our own script averages the atoms' charges, and gives any maximum of the density on a bond between two like atoms of a non-metal or metalloid to those atoms.", "Electrons between the atoms, as in an electride, count as an atom's unless the density has a maximum there.", "The values leave out spin–orbit coupling.", "The remaining notes are on the crystal's structure and ground state.", "r²SCAN can give a metal moments that are too large, or that the real one lacks, and can choose the wrong order."], "values": {"mean_charges_e": {"Hf": 0.94, "V": -0.49, "Zn": -1.09}, "charges_of_unlike_sites_e": {"Hf1": 0.81, "Hf2": 1.07}, "mean_basin_volumes_Å3": {"Hf": 17.2, "V": 18.0, "Zn": 19.0}}, "structure": {"cell": {"a": 3.3, "c": 13.185}, "sites": [["Hf", "2g", 0, 0, 0.1272], ["Hf", "2g", 0, 0, 0.3764], ["V", "1c", 0.5, 0.5, 0], ["Zn", "1d", 0.5, 0.5, 0.5], ["Zn", "2h", 0.5, 0.5, 0.2522]], "relaxed_in": "r²SCAN", "starting_structure": "a calculated one from the Alexandria database"}, "ground_state": {"method": "r²SCAN", "program": "our DFT code", "energy_above_hull_meV_per_atom": 0, "magnetic_order": "antiferromagnetic"}, "run_times": {"this_property": ["Our DFT code, r²SCAN single point with Bader charges (16 atoms, 512 k-points, spin-polarised): 79 s on 16 vCPUs (Intel Xeon)."]}}